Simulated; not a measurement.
{"formula": "MgSnAs2", "space_group": "I-42d", "property": "band gap under pressure", "method": {"name": "r²SCAN+rVV10, from cells of slightly less and more volume with the shape and atoms relaxed, at 0 K", "program": "dft", "known_error": "In our tests of r²SCAN on nine mostly stiff crystals without moments, the gap's dE/d ln V was on average 1.0 eV from the measured one and its dE/dP 7 meV per GPa, though a soft crystal's error per GPa can be many times that."}, "notes": ["The slopes leave out spin–orbit coupling, which can change them."], "caution": "The crystal's structure or ground state is in some doubt; see the notes after the results.", "values": {"gap_slope_with_pressure_meV_per_GPa": 87.0, "gap_slope_with_log_volume_eV": -4.79, "least_direct_gap_slope_with_log_volume_eV": -4.79, "hydrostatic_bulk_modulus_GPa": 55.1}, "structure": {"cell": {"a": 6.074, "c": 11.864}, "sites": [["Mg", "4a", 0, 0, 0], ["Sn", "4b", 0, 0, 0.5], ["As", "8d", 0.2498, 0.25, 0.125]], "relaxed_in": "r²SCAN+rVV10", "starting_structure": "a calculated one from the Materials Project"}, "ground_state": {"method": "r²SCAN+rVV10", "program": "dft", "energy_above_hull_meV_per_atom": 0, "band_gap_eV": 1.01, "band_gap_with_spin_orbit_eV": 0.94, "magnetic_order": "none"}, "notes_on_the_results": {"notes": ["With 2% less and more volume (steps of 0.02 in ln V), and the shape and atoms relaxed, the pressure changes by +1.15 and −1.05 GPa, which is a bulk modulus of 55.1 GPa. Each 1% of volume changes a by 0.34% and c by 0.33%.", "The r²SCAN+rVV10 gap changes by +97 meV when squeezed and by −95 meV when stretched, so dE/d ln V is −4.79 eV and dE/dP is 87.0 meV per GPa.", "The gap stays direct, so the least direct gap has nearly the same slope.", "The remaining notes are on the crystal's structure and ground state.", "At its size, the gap in r²SCAN+rVV10 is typically 20 to 40% too narrow, by our tests, and can be under half the real one."]}, "run_times": {"this_property": ["r²SCAN+rVV10 relaxation in a fixed cell, 5 runs (8 atoms, 200 k-points): from 9 s (1 step) to 30 s (3 steps) on 16 vCPUs (AMD EPYC), summing to 94 s.", "r²SCAN+rVV10 single point with band energies, 3 runs (8 atoms): from 22 s to 31 s (both of those: 75 k-points, bands at 37 k-points) on 4 vCPUs, summing to 76 s.", "Together these used 30 vCPU-minutes."]}}